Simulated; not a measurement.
{"series": "the Si vacancy in a stack of nitrided SiO₂ on the polar faces of 4H-SiC, by its depth at interface 2, the C face, (000-1), of 4H-SiC under nitrided SiO₂", "what_changes": "its depth, and with it the local bonds and strain, and the potential of any built-in field, which in a glass is an accident of this small cell", "about": "These values are gathered from the members' own records, and the series may have further members that aren't given here. A pair of members is compared in the methods that have both. The methods disagree on it if two put it in opposite orders, each by more than any stated margin, and it's otherwise too close to tell if one is within that margin. Signs are counted likewise. A percentage is null where the mean size is within the margin. Agreement between methods doesn't show that they're right.", "quantities": [{"quantity": "the level +2/+1, in eV over the valence edge of 4H-SiC", "methods_and_checks": ["Plane-wave PAW DFT, with waves that fade out about a cutoff of 510 eV and end at 561, the one k-point (¼, ¼, ¼) and 0.01 eV of Gaussian smearing. The meta-GGA r²SCAN and the screened hybrid HSE06 each relaxed all the atoms, at a fixed lattice. Each cell is a periodic stack of 200 to 350 atoms or so, and a charge's images are corrected for in a model of layered dielectrics. Each charge has the lowest form that a search found near that site with the charge kept at the defect. Where a level lies outside the stack's gap, one of its charges is only metastable, and may lie several eV over a form that gives its carrier to the bands. A layer's band edges are calculated apart, in the same functional on a k-mesh, and lined up by the potential at its inner atoms. They are the bulk material's, and lack a thin layer's confinement, though a monolayer's are those of the lone sheet. A crystal's have r²SCAN's shift from spin–orbit coupling, which nothing else has, and a glass's lie in the tails of its bands. Against 10 measured levels of dangling bonds at Si and SiC under SiO₂, HSE06 was 0.58 eV off on average (28% of the gap). That failed our check, as it did no better between like cases than predicting no change. On Si its +1/0 levels were on average 0.31 eV too low (28%), and its 0/−1 levels 0.13 eV too high (12%). On SiC those of a C adatom over a second-layer C, which may not be the measured centre, were 2.01 eV too high (62%). On the hollow site, which was tried afterwards, its +1/0 level was 0.43 eV too low (13%), and its 0/−1 level 0.92 eV too high (28%). Against 46 measured levels of main-group defects in bulk crystals, placed in the middle of such stacks' channels, HSE06 gave a value for 43, and was 0.13 eV off on average (7% of the gap). That missed our marks, but beat predicting no change between like cases. Against 24 measured levels of transition metals placed likewise, HSE06 was 0.18 eV off on average (13% of the gap). That passed our check. Against 9 measured levels in insulators, which are less surely assigned, HSE06 gave a value for 7, and was 0.54 eV off on average (8% of the insulator's calculated gap), mostly too low. That missed our marks, but beat predicting no change between like cases. Against 36 measured valence offsets at insulators, HSE06 was 0.73 eV off on average (36% of their size), mostly too low. That missed our marks, but beat predicting no change between like cases. HSE06's isotropic hyperfine couplings were a median of 22% from 9 measured ones. That missed our marks, but beat predicting no change between like cases."], "members": [{"member": "1.3 Å into the 4H-SiC from interface 2, the C face, (000-1), of 4H-SiC under nitrided SiO₂ (at Si30, which was bonded to two C and two N)", "note": "In HSE06 these two charges are never the lowest together. In HSE06's charge +2 and +1 a neighbouring C has moved into the vacant site and left its own, which makes another defect. So a level between such a charge and another joins two different defects. In HSE06 these atoms have left their sites in the clean stack, by up to 2.1 Å: in charge +2 and +1, O270; in charge 0, −1 and −2, C4. The energies and levels of such a charge include that rearrangement.", "HSE06": 1.65, "HISS": 1.86, "TASK": 1.39, "r²SCAN": 1.22}, {"member": "3.8 Å into the 4H-SiC from interface 2, the C face, (000-1), of 4H-SiC under nitrided SiO₂ (at Si60, which was bonded to four C)", "note": "In HSE06's charge +2, +1 and 0 a neighbouring C has moved into the vacant site and left its own, which makes another defect. So a level between such a charge and another joins two different defects. In HSE06's charge +2 and +1 the defect's rebonding has left Si29 short of a bond, about 4 Å away and 0.8 Å into the 4H-SiC from interface 2, the C face, (000-1), of 4H-SiC under nitrided SiO₂. A carrier on such an atom counts as staying at the defect, but the place given and the model of the images don't follow it there. ", "HSE06": 1.22, "HISS": 1.37, "TASK": 0.96, "r²SCAN": 0.84}, {"member": "6.4 Å into the 4H-SiC from interface 2, the C face, (000-1), of 4H-SiC under nitrided SiO₂ (at Si90, which was bonded to four C)", "note": "In HSE06's charge +2, +1 and 0 a neighbouring C has moved into the vacant site and left its own, which makes another defect. So a level between such a charge and another joins two different defects.", "HSE06": 1.35, "HISS": 1.52, "TASK": 1.06, "r²SCAN": 0.95}], "agreement": {"margin": 0.05, "HISS against HSE06": {"on_each_member's_sign": {"agree": 3, "disagree": 0}, "on_each_pair's_order": {"agree": 3, "disagree": 0}, "mean_difference": 0.177, "mean_absolute_difference_as_percent_of_the_mean_size": 12.6, "mean_absolute_difference_in_changes_between_members_as_percent_of_their_mean_size": 14.0}, "TASK against HSE06": {"on_each_member's_sign": {"agree": 3, "disagree": 0}, "on_each_pair's_order": {"agree": 3, "disagree": 0}, "mean_difference": -0.27, "mean_absolute_difference_as_percent_of_the_mean_size": 19.2, "mean_absolute_difference_in_changes_between_members_as_percent_of_their_mean_size": 7.0}, "r²SCAN against HSE06": {"on_each_member's_sign": {"agree": 3, "disagree": 0}, "on_each_pair's_order": {"agree": 3, "disagree": 0}, "mean_difference": -0.403, "mean_absolute_difference_as_percent_of_the_mean_size": 28.7, "mean_absolute_difference_in_changes_between_members_as_percent_of_their_mean_size": 11.6}}}, {"quantity": "the level +1/0, in eV over the valence edge of 4H-SiC", "methods_and_checks": ["Plane-wave PAW DFT, with waves that fade out about a cutoff of 510 eV and end at 561, the one k-point (¼, ¼, ¼) and 0.01 eV of Gaussian smearing. The meta-GGA r²SCAN and the screened hybrid HSE06 each relaxed all the atoms, at a fixed lattice. Each cell is a periodic stack of 200 to 350 atoms or so, and a charge's images are corrected for in a model of layered dielectrics. Each charge has the lowest form that a search found near that site with the charge kept at the defect. Where a level lies outside the stack's gap, one of its charges is only metastable, and may lie several eV over a form that gives its carrier to the bands. A layer's band edges are calculated apart, in the same functional on a k-mesh, and lined up by the potential at its inner atoms. They are the bulk material's, and lack a thin layer's confinement, though a monolayer's are those of the lone sheet. A crystal's have r²SCAN's shift from spin–orbit coupling, which nothing else has, and a glass's lie in the tails of its bands. Against 10 measured levels of dangling bonds at Si and SiC under SiO₂, HSE06 was 0.58 eV off on average (28% of the gap). That failed our check, as it did no better between like cases than predicting no change. On Si its +1/0 levels were on average 0.31 eV too low (28%), and its 0/−1 levels 0.13 eV too high (12%). On SiC those of a C adatom over a second-layer C, which may not be the measured centre, were 2.01 eV too high (62%). On the hollow site, which was tried afterwards, its +1/0 level was 0.43 eV too low (13%), and its 0/−1 level 0.92 eV too high (28%). Against 46 measured levels of main-group defects in bulk crystals, placed in the middle of such stacks' channels, HSE06 gave a value for 43, and was 0.13 eV off on average (7% of the gap). That missed our marks, but beat predicting no change between like cases. Against 24 measured levels of transition metals placed likewise, HSE06 was 0.18 eV off on average (13% of the gap). That passed our check. Against 9 measured levels in insulators, which are less surely assigned, HSE06 gave a value for 7, and was 0.54 eV off on average (8% of the insulator's calculated gap), mostly too low. That missed our marks, but beat predicting no change between like cases. Against 36 measured valence offsets at insulators, HSE06 was 0.73 eV off on average (36% of their size), mostly too low. That missed our marks, but beat predicting no change between like cases. HSE06's isotropic hyperfine couplings were a median of 22% from 9 measured ones. That missed our marks, but beat predicting no change between like cases."], "members": [{"member": "1.3 Å into the 4H-SiC from interface 2, the C face, (000-1), of 4H-SiC under nitrided SiO₂ (at Si30, which was bonded to two C and two N)", "note": "In HSE06 these two charges are never the lowest together. In HSE06's charge +2 and +1 a neighbouring C has moved into the vacant site and left its own, which makes another defect. So a level between such a charge and another joins two different defects. In HSE06 these atoms have left their sites in the clean stack, by up to 2.1 Å: in charge +2 and +1, O270; in charge 0, −1 and −2, C4. The energies and levels of such a charge include that rearrangement.", "HSE06": 1.31, "HISS": 1.58, "TASK": 0.74, "r²SCAN": 0.75}, {"member": "3.8 Å into the 4H-SiC from interface 2, the C face, (000-1), of 4H-SiC under nitrided SiO₂ (at Si60, which was bonded to four C)", "note": "In HSE06 these two charges are never the lowest together. In HSE06's charge +2, +1 and 0 a neighbouring C has moved into the vacant site and left its own, which makes another defect. So a level between such a charge and another joins two different defects. In HSE06's charge +2 and +1 the defect's rebonding has left Si29 short of a bond, about 4 Å away and 0.8 Å into the 4H-SiC from interface 2, the C face, (000-1), of 4H-SiC under nitrided SiO₂. A carrier on such an atom counts as staying at the defect, but the place given and the model of the images don't follow it there. ", "HSE06": 2.19, "HISS": 2.56, "TASK": 1.96, "r²SCAN": 1.77}, {"member": "6.4 Å into the 4H-SiC from interface 2, the C face, (000-1), of 4H-SiC under nitrided SiO₂ (at Si90, which was bonded to four C)", "note": "In HSE06's charge +2, +1 and 0 a neighbouring C has moved into the vacant site and left its own, which makes another defect. So a level between such a charge and another joins two different defects.", "HSE06": 2.03, "HISS": 2.3, "TASK": 1.87, "r²SCAN": 1.65}], "agreement": {"margin": 0.05, "HISS against HSE06": {"on_each_member's_sign": {"agree": 3, "disagree": 0}, "on_each_pair's_order": {"agree": 3, "disagree": 0}, "mean_difference": 0.303, "mean_absolute_difference_as_percent_of_the_mean_size": 16.5, "mean_absolute_difference_in_changes_between_members_as_percent_of_their_mean_size": 11.4}, "TASK against HSE06": {"on_each_member's_sign": {"agree": 3, "disagree": 0}, "on_each_pair's_order": {"agree": 3, "disagree": 0}, "mean_difference": -0.32, "mean_absolute_difference_as_percent_of_the_mean_size": 17.4, "mean_absolute_difference_in_changes_between_members_as_percent_of_their_mean_size": 46.6}, "r²SCAN against HSE06": {"on_each_member's_sign": {"agree": 3, "disagree": 0}, "on_each_pair's_order": {"agree": 3, "disagree": 0}, "mean_difference": -0.453, "mean_absolute_difference_as_percent_of_the_mean_size": 24.6, "mean_absolute_difference_in_changes_between_members_as_percent_of_their_mean_size": 20.5}}}, {"quantity": "the level 0/−1, in eV over the valence edge of 4H-SiC", "methods_and_checks": ["Plane-wave PAW DFT, with waves that fade out about a cutoff of 510 eV and end at 561, the one k-point (¼, ¼, ¼) and 0.01 eV of Gaussian smearing. The meta-GGA r²SCAN and the screened hybrid HSE06 each relaxed all the atoms, at a fixed lattice. Each cell is a periodic stack of 200 to 350 atoms or so, and a charge's images are corrected for in a model of layered dielectrics. Each charge has the lowest form that a search found near that site with the charge kept at the defect. Where a level lies outside the stack's gap, one of its charges is only metastable, and may lie several eV over a form that gives its carrier to the bands. A layer's band edges are calculated apart, in the same functional on a k-mesh, and lined up by the potential at its inner atoms. They are the bulk material's, and lack a thin layer's confinement, though a monolayer's are those of the lone sheet. A crystal's have r²SCAN's shift from spin–orbit coupling, which nothing else has, and a glass's lie in the tails of its bands. Against 10 measured levels of dangling bonds at Si and SiC under SiO₂, HSE06 was 0.58 eV off on average (28% of the gap). That failed our check, as it did no better between like cases than predicting no change. On Si its +1/0 levels were on average 0.31 eV too low (28%), and its 0/−1 levels 0.13 eV too high (12%). On SiC those of a C adatom over a second-layer C, which may not be the measured centre, were 2.01 eV too high (62%). On the hollow site, which was tried afterwards, its +1/0 level was 0.43 eV too low (13%), and its 0/−1 level 0.92 eV too high (28%). Against 46 measured levels of main-group defects in bulk crystals, placed in the middle of such stacks' channels, HSE06 gave a value for 43, and was 0.13 eV off on average (7% of the gap). That missed our marks, but beat predicting no change between like cases. Against 24 measured levels of transition metals placed likewise, HSE06 was 0.18 eV off on average (13% of the gap). That passed our check. Against 9 measured levels in insulators, which are less surely assigned, HSE06 gave a value for 7, and was 0.54 eV off on average (8% of the insulator's calculated gap), mostly too low. That missed our marks, but beat predicting no change between like cases. Against 36 measured valence offsets at insulators, HSE06 was 0.73 eV off on average (36% of their size), mostly too low. That missed our marks, but beat predicting no change between like cases. HSE06's isotropic hyperfine couplings were a median of 22% from 9 measured ones. That missed our marks, but beat predicting no change between like cases."], "members": [{"member": "1.3 Å into the 4H-SiC from interface 2, the C face, (000-1), of 4H-SiC under nitrided SiO₂ (at Si30, which was bonded to two C and two N)", "note": "In HSE06's charge +2 and +1 a neighbouring C has moved into the vacant site and left its own, which makes another defect. So a level between such a charge and another joins two different defects. In HSE06 these atoms have left their sites in the clean stack, by up to 2.1 Å: in charge +2 and +1, O270; in charge 0, −1 and −2, C4. The energies and levels of such a charge include that rearrangement.", "HSE06": 2.2, "HISS": 2.45, "TASK": 1.89, "r²SCAN": 1.76}, {"member": "3.8 Å into the 4H-SiC from interface 2, the C face, (000-1), of 4H-SiC under nitrided SiO₂ (at Si60, which was bonded to four C)", "note": "In HSE06 these two charges are never the lowest together. In HSE06's charge +2, +1 and 0 a neighbouring C has moved into the vacant site and left its own, which makes another defect. So a level between such a charge and another joins two different defects. In HSE06's charge +2 and +1 the defect's rebonding has left Si29 short of a bond, about 4 Å away and 0.8 Å into the 4H-SiC from interface 2, the C face, (000-1), of 4H-SiC under nitrided SiO₂. A carrier on such an atom counts as staying at the defect, but the place given and the model of the images don't follow it there. ", "HSE06": 1.98, "HISS": 1.89, "TASK": 0.87, "r²SCAN": 1.13}, {"member": "6.4 Å into the 4H-SiC from interface 2, the C face, (000-1), of 4H-SiC under nitrided SiO₂ (at Si90, which was bonded to four C)", "note": "In HSE06's charge +2, +1 and 0 a neighbouring C has moved into the vacant site and left its own, which makes another defect. So a level between such a charge and another joins two different defects.", "HSE06": 2.03, "HISS": 1.95, "TASK": 0.92, "r²SCAN": 1.17}], "agreement": {"margin": 0.05, "HISS against HSE06": {"on_each_member's_sign": {"agree": 3, "disagree": 0}, "on_each_pair's_order": {"agree": 2, "disagree": 0, "too_close_to_tell": 1}, "mean_difference": 0.0267, "mean_absolute_difference_as_percent_of_the_mean_size": 6.8, "mean_absolute_difference_in_changes_between_members_as_percent_of_their_mean_size": 154.5}, "TASK against HSE06": {"on_each_member's_sign": {"agree": 3, "disagree": 0}, "on_each_pair's_order": {"agree": 2, "disagree": 0, "too_close_to_tell": 1}, "mean_difference": -0.843, "mean_absolute_difference_as_percent_of_the_mean_size": 40.7, "mean_absolute_difference_in_changes_between_members_as_percent_of_their_mean_size": 363.6}, "r²SCAN against HSE06": {"on_each_member's_sign": {"agree": 3, "disagree": 0}, "on_each_pair's_order": {"agree": 2, "disagree": 0, "too_close_to_tell": 1}, "mean_difference": -0.717, "mean_absolute_difference_as_percent_of_the_mean_size": 34.6, "mean_absolute_difference_in_changes_between_members_as_percent_of_their_mean_size": 190.9}}}, {"quantity": "the level −1/−2, in eV over the valence edge of 4H-SiC", "methods_and_checks": ["Plane-wave PAW DFT, with waves that fade out about a cutoff of 510 eV and end at 561, the one k-point (¼, ¼, ¼) and 0.01 eV of Gaussian smearing. The meta-GGA r²SCAN and the screened hybrid HSE06 each relaxed all the atoms, at a fixed lattice. Each cell is a periodic stack of 200 to 350 atoms or so, and a charge's images are corrected for in a model of layered dielectrics. Each charge has the lowest form that a search found near that site with the charge kept at the defect. Where a level lies outside the stack's gap, one of its charges is only metastable, and may lie several eV over a form that gives its carrier to the bands. A layer's band edges are calculated apart, in the same functional on a k-mesh, and lined up by the potential at its inner atoms. They are the bulk material's, and lack a thin layer's confinement, though a monolayer's are those of the lone sheet. A crystal's have r²SCAN's shift from spin–orbit coupling, which nothing else has, and a glass's lie in the tails of its bands. Against 10 measured levels of dangling bonds at Si and SiC under SiO₂, HSE06 was 0.58 eV off on average (28% of the gap). That failed our check, as it did no better between like cases than predicting no change. On Si its +1/0 levels were on average 0.31 eV too low (28%), and its 0/−1 levels 0.13 eV too high (12%). On SiC those of a C adatom over a second-layer C, which may not be the measured centre, were 2.01 eV too high (62%). On the hollow site, which was tried afterwards, its +1/0 level was 0.43 eV too low (13%), and its 0/−1 level 0.92 eV too high (28%). Against 46 measured levels of main-group defects in bulk crystals, placed in the middle of such stacks' channels, HSE06 gave a value for 43, and was 0.13 eV off on average (7% of the gap). That missed our marks, but beat predicting no change between like cases. Against 24 measured levels of transition metals placed likewise, HSE06 was 0.18 eV off on average (13% of the gap). That passed our check. Against 9 measured levels in insulators, which are less surely assigned, HSE06 gave a value for 7, and was 0.54 eV off on average (8% of the insulator's calculated gap), mostly too low. That missed our marks, but beat predicting no change between like cases. Against 36 measured valence offsets at insulators, HSE06 was 0.73 eV off on average (36% of their size), mostly too low. That missed our marks, but beat predicting no change between like cases. HSE06's isotropic hyperfine couplings were a median of 22% from 9 measured ones. That missed our marks, but beat predicting no change between like cases."], "members": [{"member": "1.3 Å into the 4H-SiC from interface 2, the C face, (000-1), of 4H-SiC under nitrided SiO₂ (at Si30, which was bonded to two C and two N)", "note": "In HSE06's charge +2 and +1 a neighbouring C has moved into the vacant site and left its own, which makes another defect. So a level between such a charge and another joins two different defects. In HSE06 these atoms have left their sites in the clean stack, by up to 2.1 Å: in charge +2 and +1, O270; in charge 0, −1 and −2, C4. The energies and levels of such a charge include that rearrangement.", "HSE06": 3.02, "HISS": 3.48, "TASK": 2.75, "r²SCAN": 2.6}, {"member": "3.8 Å into the 4H-SiC from interface 2, the C face, (000-1), of 4H-SiC under nitrided SiO₂ (at Si60, which was bonded to four C)", "note": "In HSE06's charge +2, +1 and 0 a neighbouring C has moved into the vacant site and left its own, which makes another defect. So a level between such a charge and another joins two different defects. In HSE06's charge +2 and +1 the defect's rebonding has left Si29 short of a bond, about 4 Å away and 0.8 Å into the 4H-SiC from interface 2, the C face, (000-1), of 4H-SiC under nitrided SiO₂. A carrier on such an atom counts as staying at the defect, but the place given and the model of the images don't follow it there. ", "HSE06": 2.43, "HISS": 2.83, "TASK": 2.01, "r²SCAN": 2.03}, {"member": "6.4 Å into the 4H-SiC from interface 2, the C face, (000-1), of 4H-SiC under nitrided SiO₂ (at Si90, which was bonded to four C)", "note": "In HSE06's charge +2, +1 and 0 a neighbouring C has moved into the vacant site and left its own, which makes another defect. So a level between such a charge and another joins two different defects.", "HSE06": 2.36, "HISS": 2.77, "TASK": 1.92, "r²SCAN": 1.96}], "agreement": {"margin": 0.05, "HISS against HSE06": {"on_each_member's_sign": {"agree": 3, "disagree": 0}, "on_each_pair's_order": {"agree": 3, "disagree": 0}, "mean_difference": 0.423, "mean_absolute_difference_as_percent_of_the_mean_size": 16.3, "mean_absolute_difference_in_changes_between_members_as_percent_of_their_mean_size": 9.1}, "TASK against HSE06": {"on_each_member's_sign": {"agree": 3, "disagree": 0}, "on_each_pair's_order": {"agree": 3, "disagree": 0}, "mean_difference": -0.377, "mean_absolute_difference_as_percent_of_the_mean_size": 14.5, "mean_absolute_difference_in_changes_between_members_as_percent_of_their_mean_size": 25.8}, "r²SCAN against HSE06": {"on_each_member's_sign": {"agree": 3, "disagree": 0}, "on_each_pair's_order": {"agree": 3, "disagree": 0}, "mean_difference": -0.407, "mean_absolute_difference_as_percent_of_the_mean_size": 15.6, "mean_absolute_difference_in_changes_between_members_as_percent_of_their_mean_size": 3.0}}}, {"quantity": "the level −2/−3, in eV over the valence edge of 4H-SiC", "methods_and_checks": ["Plane-wave PAW DFT, with waves that fade out about a cutoff of 510 eV and end at 561, the one k-point (¼, ¼, ¼) and 0.01 eV of Gaussian smearing. The meta-GGA r²SCAN and the screened hybrid HSE06 each relaxed all the atoms, at a fixed lattice. Each cell is a periodic stack of 200 to 350 atoms or so, and a charge's images are corrected for in a model of layered dielectrics. Each charge has the lowest form that a search found near that site with the charge kept at the defect. Where a level lies outside the stack's gap, one of its charges is only metastable, and may lie several eV over a form that gives its carrier to the bands. A layer's band edges are calculated apart, in the same functional on a k-mesh, and lined up by the potential at its inner atoms. They are the bulk material's, and lack a thin layer's confinement, though a monolayer's are those of the lone sheet. A crystal's have r²SCAN's shift from spin–orbit coupling, which nothing else has, and a glass's lie in the tails of its bands. Against 10 measured levels of dangling bonds at Si and SiC under SiO₂, HSE06 was 0.58 eV off on average (28% of the gap). That failed our check, as it did no better between like cases than predicting no change. On Si its +1/0 levels were on average 0.31 eV too low (28%), and its 0/−1 levels 0.13 eV too high (12%). On SiC those of a C adatom over a second-layer C, which may not be the measured centre, were 2.01 eV too high (62%). On the hollow site, which was tried afterwards, its +1/0 level was 0.43 eV too low (13%), and its 0/−1 level 0.92 eV too high (28%). Against 46 measured levels of main-group defects in bulk crystals, placed in the middle of such stacks' channels, HSE06 gave a value for 43, and was 0.13 eV off on average (7% of the gap). That missed our marks, but beat predicting no change between like cases. Against 24 measured levels of transition metals placed likewise, HSE06 was 0.18 eV off on average (13% of the gap). That passed our check. Against 9 measured levels in insulators, which are less surely assigned, HSE06 gave a value for 7, and was 0.54 eV off on average (8% of the insulator's calculated gap), mostly too low. That missed our marks, but beat predicting no change between like cases. Against 36 measured valence offsets at insulators, HSE06 was 0.73 eV off on average (36% of their size), mostly too low. That missed our marks, but beat predicting no change between like cases. HSE06's isotropic hyperfine couplings were a median of 22% from 9 measured ones. That missed our marks, but beat predicting no change between like cases."], "members": [{"member": "1.3 Å into the 4H-SiC from interface 2, the C face, (000-1), of 4H-SiC under nitrided SiO₂ (at Si30, which was bonded to two C and two N)", "note": "In HSE06's charge +2 and +1 a neighbouring C has moved into the vacant site and left its own, which makes another defect. So a level between such a charge and another joins two different defects. In HSE06 these atoms have left their sites in the clean stack, by up to 2.1 Å: in charge +2 and +1, O270; in charge 0, −1 and −2, C4. The energies and levels of such a charge include that rearrangement.", "HSE06": 3.55, "HISS": 3.68, "TASK": 2.87, "r²SCAN": 2.91}, {"member": "3.8 Å into the 4H-SiC from interface 2, the C face, (000-1), of 4H-SiC under nitrided SiO₂ (at Si60, which was bonded to four C)", "note": "In HSE06's charge +2, +1 and 0 a neighbouring C has moved into the vacant site and left its own, which makes another defect. So a level between such a charge and another joins two different defects. In HSE06's charge +2 and +1 the defect's rebonding has left Si29 short of a bond, about 4 Å away and 0.8 Å into the 4H-SiC from interface 2, the C face, (000-1), of 4H-SiC under nitrided SiO₂. A carrier on such an atom counts as staying at the defect, but the place given and the model of the images don't follow it there. ", "HSE06": 2.83, "HISS": 3.28, "TASK": 2.47, "r²SCAN": 2.45}, {"member": "6.4 Å into the 4H-SiC from interface 2, the C face, (000-1), of 4H-SiC under nitrided SiO₂ (at Si90, which was bonded to four C)", "note": "In HSE06's charge +2, +1 and 0 a neighbouring C has moved into the vacant site and left its own, which makes another defect. So a level between such a charge and another joins two different defects.", "HSE06": 2.71, "HISS": 3.12, "TASK": 2.35, "r²SCAN": 2.35}], "agreement": {"margin": 0.05, "HISS against HSE06": {"on_each_member's_sign": {"agree": 3, "disagree": 0}, "on_each_pair's_order": {"agree": 3, "disagree": 0}, "mean_difference": 0.33, "mean_absolute_difference_as_percent_of_the_mean_size": 10.9, "mean_absolute_difference_in_changes_between_members_as_percent_of_their_mean_size": 38.1}, "TASK against HSE06": {"on_each_member's_sign": {"agree": 3, "disagree": 0}, "on_each_pair's_order": {"agree": 3, "disagree": 0}, "mean_difference": -0.467, "mean_absolute_difference_as_percent_of_the_mean_size": 15.4, "mean_absolute_difference_in_changes_between_members_as_percent_of_their_mean_size": 38.1}, "r²SCAN against HSE06": {"on_each_member's_sign": {"agree": 3, "disagree": 0}, "on_each_pair's_order": {"agree": 3, "disagree": 0}, "mean_difference": -0.46, "mean_absolute_difference_as_percent_of_the_mean_size": 15.2, "mean_absolute_difference_in_changes_between_members_as_percent_of_their_mean_size": 33.3}}}, {"quantity": "the level −3/−4, in eV over the valence edge of 4H-SiC", "methods_and_checks": ["Plane-wave PAW DFT, with waves that fade out about a cutoff of 510 eV and end at 561, the one k-point (¼, ¼, ¼) and 0.01 eV of Gaussian smearing. The meta-GGA r²SCAN and the screened hybrid HSE06 each relaxed all the atoms, at a fixed lattice. Each cell is a periodic stack of 200 to 350 atoms or so, and a charge's images are corrected for in a model of layered dielectrics. Each charge has the lowest form that a search found near that site with the charge kept at the defect. Where a level lies outside the stack's gap, one of its charges is only metastable, and may lie several eV over a form that gives its carrier to the bands. A layer's band edges are calculated apart, in the same functional on a k-mesh, and lined up by the potential at its inner atoms. They are the bulk material's, and lack a thin layer's confinement, though a monolayer's are those of the lone sheet. A crystal's have r²SCAN's shift from spin–orbit coupling, which nothing else has, and a glass's lie in the tails of its bands. Against 10 measured levels of dangling bonds at Si and SiC under SiO₂, HSE06 was 0.58 eV off on average (28% of the gap). That failed our check, as it did no better between like cases than predicting no change. On Si its +1/0 levels were on average 0.31 eV too low (28%), and its 0/−1 levels 0.13 eV too high (12%). On SiC those of a C adatom over a second-layer C, which may not be the measured centre, were 2.01 eV too high (62%). On the hollow site, which was tried afterwards, its +1/0 level was 0.43 eV too low (13%), and its 0/−1 level 0.92 eV too high (28%). Against 46 measured levels of main-group defects in bulk crystals, placed in the middle of such stacks' channels, HSE06 gave a value for 43, and was 0.13 eV off on average (7% of the gap). That missed our marks, but beat predicting no change between like cases. Against 24 measured levels of transition metals placed likewise, HSE06 was 0.18 eV off on average (13% of the gap). That passed our check. Against 9 measured levels in insulators, which are less surely assigned, HSE06 gave a value for 7, and was 0.54 eV off on average (8% of the insulator's calculated gap), mostly too low. That missed our marks, but beat predicting no change between like cases. Against 36 measured valence offsets at insulators, HSE06 was 0.73 eV off on average (36% of their size), mostly too low. That missed our marks, but beat predicting no change between like cases. HSE06's isotropic hyperfine couplings were a median of 22% from 9 measured ones. That missed our marks, but beat predicting no change between like cases."], "members": [{"member": "1.3 Å into the 4H-SiC from interface 2, the C face, (000-1), of 4H-SiC under nitrided SiO₂ (at Si30, which was bonded to two C and two N)", "note": "In HSE06's charge +2 and +1 a neighbouring C has moved into the vacant site and left its own, which makes another defect. So a level between such a charge and another joins two different defects. In HSE06 these atoms have left their sites in the clean stack, by up to 2.1 Å: in charge +2 and +1, O270; in charge 0, −1 and −2, C4. The energies and levels of such a charge include that rearrangement.", "HSE06": 4.2, "HISS": 4.73, "TASK": 3.94, "r²SCAN": 3.57}, {"member": "3.8 Å into the 4H-SiC from interface 2, the C face, (000-1), of 4H-SiC under nitrided SiO₂ (at Si60, which was bonded to four C)", "note": "In HSE06's charge +2, +1 and 0 a neighbouring C has moved into the vacant site and left its own, which makes another defect. So a level between such a charge and another joins two different defects. In HSE06's charge +2 and +1 the defect's rebonding has left Si29 short of a bond, about 4 Å away and 0.8 Å into the 4H-SiC from interface 2, the C face, (000-1), of 4H-SiC under nitrided SiO₂. A carrier on such an atom counts as staying at the defect, but the place given and the model of the images don't follow it there. ", "HSE06": 3.42, "HISS": 3.91, "TASK": 3.08, "r²SCAN": 3.02}, {"member": "6.4 Å into the 4H-SiC from interface 2, the C face, (000-1), of 4H-SiC under nitrided SiO₂ (at Si90, which was bonded to four C)", "note": "In HSE06's charge +2, +1 and 0 a neighbouring C has moved into the vacant site and left its own, which makes another defect. So a level between such a charge and another joins two different defects.", "HSE06": 3.16, "HISS": 3.62, "TASK": 2.84, "r²SCAN": 2.8}], "agreement": {"margin": 0.05, "HISS against HSE06": {"on_each_member's_sign": {"agree": 3, "disagree": 0}, "on_each_pair's_order": {"agree": 3, "disagree": 0}, "mean_difference": 0.493, "mean_absolute_difference_as_percent_of_the_mean_size": 13.7, "mean_absolute_difference_in_changes_between_members_as_percent_of_their_mean_size": 6.7}, "TASK against HSE06": {"on_each_member's_sign": {"agree": 3, "disagree": 0}, "on_each_pair's_order": {"agree": 3, "disagree": 0}, "mean_difference": -0.307, "mean_absolute_difference_as_percent_of_the_mean_size": 8.5, "mean_absolute_difference_in_changes_between_members_as_percent_of_their_mean_size": 7.7}, "r²SCAN against HSE06": {"on_each_member's_sign": {"agree": 3, "disagree": 0}, "on_each_pair's_order": {"agree": 3, "disagree": 0}, "mean_difference": -0.463, "mean_absolute_difference_as_percent_of_the_mean_size": 12.9, "mean_absolute_difference_in_changes_between_members_as_percent_of_their_mean_size": 26.0}}}, {"quantity": "the formation energy of charge +2, in eV, with atoms exchanged with their elements and the Fermi level at the valence edge of 4H-SiC", "methods_and_checks": ["Plane-wave PAW DFT, with waves that fade out about a cutoff of 510 eV and end at 561, the one k-point (¼, ¼, ¼) and 0.01 eV of Gaussian smearing. The meta-GGA r²SCAN and the screened hybrid HSE06 each relaxed all the atoms, at a fixed lattice. Each cell is a periodic stack of 200 to 350 atoms or so, and a charge's images are corrected for in a model of layered dielectrics. Each charge has the lowest form that a search found near that site with the charge kept at the defect. Where a level lies outside the stack's gap, one of its charges is only metastable, and may lie several eV over a form that gives its carrier to the bands. A layer's band edges are calculated apart, in the same functional on a k-mesh, and lined up by the potential at its inner atoms. They are the bulk material's, and lack a thin layer's confinement, though a monolayer's are those of the lone sheet. A crystal's have r²SCAN's shift from spin–orbit coupling, which nothing else has, and a glass's lie in the tails of its bands. Against 10 measured levels of dangling bonds at Si and SiC under SiO₂, HSE06 was 0.58 eV off on average (28% of the gap). That failed our check, as it did no better between like cases than predicting no change. On Si its +1/0 levels were on average 0.31 eV too low (28%), and its 0/−1 levels 0.13 eV too high (12%). On SiC those of a C adatom over a second-layer C, which may not be the measured centre, were 2.01 eV too high (62%). On the hollow site, which was tried afterwards, its +1/0 level was 0.43 eV too low (13%), and its 0/−1 level 0.92 eV too high (28%). Against 46 measured levels of main-group defects in bulk crystals, placed in the middle of such stacks' channels, HSE06 gave a value for 43, and was 0.13 eV off on average (7% of the gap). That missed our marks, but beat predicting no change between like cases. Against 24 measured levels of transition metals placed likewise, HSE06 was 0.18 eV off on average (13% of the gap). That passed our check. Against 9 measured levels in insulators, which are less surely assigned, HSE06 gave a value for 7, and was 0.54 eV off on average (8% of the insulator's calculated gap), mostly too low. That missed our marks, but beat predicting no change between like cases. Against 36 measured valence offsets at insulators, HSE06 was 0.73 eV off on average (36% of their size), mostly too low. That missed our marks, but beat predicting no change between like cases. HSE06's isotropic hyperfine couplings were a median of 22% from 9 measured ones. That missed our marks, but beat predicting no change between like cases."], "members": [{"member": "1.3 Å into the 4H-SiC from interface 2, the C face, (000-1), of 4H-SiC under nitrided SiO₂ (at Si30, which was bonded to two C and two N)", "note": "In HSE06's charge +2 and +1 a neighbouring C has moved into the vacant site and left its own, which makes another defect. So a level between such a charge and another joins two different defects. In HSE06 these atoms have left their sites in the clean stack, by up to 2.1 Å: in charge +2 and +1, O270; in charge 0, −1 and −2, C4. The energies and levels of such a charge include that rearrangement.", "HSE06": 1.75, "HISS": 1.62, "r²SCAN": 2.63}, {"member": "3.8 Å into the 4H-SiC from interface 2, the C face, (000-1), of 4H-SiC under nitrided SiO₂ (at Si60, which was bonded to four C)", "note": "In HSE06's charge +2, +1 and 0 a neighbouring C has moved into the vacant site and left its own, which makes another defect. So a level between such a charge and another joins two different defects. In HSE06's charge +2 and +1 the defect's rebonding has left Si29 short of a bond, about 4 Å away and 0.8 Å into the 4H-SiC from interface 2, the C face, (000-1), of 4H-SiC under nitrided SiO₂. A carrier on such an atom counts as staying at the defect, but the place given and the model of the images don't follow it there. ", "HSE06": 3.99, "HISS": 4.05, "r²SCAN": 4.7}, {"member": "6.4 Å into the 4H-SiC from interface 2, the C face, (000-1), of 4H-SiC under nitrided SiO₂ (at Si90, which was bonded to four C)", "note": "In HSE06's charge +2, +1 and 0 a neighbouring C has moved into the vacant site and left its own, which makes another defect. So a level between such a charge and another joins two different defects.", "HSE06": 4.09, "HISS": 4.25, "r²SCAN": 4.79}], "agreement": {"margin": 0.05, "all methods": {"on_each_member's_sign": {"agree": 3, "disagree": 0}, "on_each_pair's_order": {"agree": 3, "disagree": 0}}, "HISS against HSE06": {"on_each_member's_sign": {"agree": 3, "disagree": 0}, "on_each_pair's_order": {"agree": 3, "disagree": 0}, "mean_difference": 0.03, "mean_absolute_difference_as_percent_of_the_mean_size": 3.6, "mean_absolute_difference_in_changes_between_members_as_percent_of_their_mean_size": 12.4}, "r²SCAN against HSE06": {"on_each_member's_sign": {"agree": 3, "disagree": 0}, "on_each_pair's_order": {"agree": 3, "disagree": 0}, "mean_difference": 0.763, "mean_absolute_difference_as_percent_of_the_mean_size": 23.3, "mean_absolute_difference_in_changes_between_members_as_percent_of_their_mean_size": 7.7}}}, {"quantity": "the formation energy of charge +1, in eV, with atoms exchanged with their elements and the Fermi level at the valence edge of 4H-SiC", "methods_and_checks": ["Plane-wave PAW DFT, with waves that fade out about a cutoff of 510 eV and end at 561, the one k-point (¼, ¼, ¼) and 0.01 eV of Gaussian smearing. The meta-GGA r²SCAN and the screened hybrid HSE06 each relaxed all the atoms, at a fixed lattice. Each cell is a periodic stack of 200 to 350 atoms or so, and a charge's images are corrected for in a model of layered dielectrics. Each charge has the lowest form that a search found near that site with the charge kept at the defect. Where a level lies outside the stack's gap, one of its charges is only metastable, and may lie several eV over a form that gives its carrier to the bands. A layer's band edges are calculated apart, in the same functional on a k-mesh, and lined up by the potential at its inner atoms. They are the bulk material's, and lack a thin layer's confinement, though a monolayer's are those of the lone sheet. A crystal's have r²SCAN's shift from spin–orbit coupling, which nothing else has, and a glass's lie in the tails of its bands. Against 10 measured levels of dangling bonds at Si and SiC under SiO₂, HSE06 was 0.58 eV off on average (28% of the gap). That failed our check, as it did no better between like cases than predicting no change. On Si its +1/0 levels were on average 0.31 eV too low (28%), and its 0/−1 levels 0.13 eV too high (12%). On SiC those of a C adatom over a second-layer C, which may not be the measured centre, were 2.01 eV too high (62%). On the hollow site, which was tried afterwards, its +1/0 level was 0.43 eV too low (13%), and its 0/−1 level 0.92 eV too high (28%). Against 46 measured levels of main-group defects in bulk crystals, placed in the middle of such stacks' channels, HSE06 gave a value for 43, and was 0.13 eV off on average (7% of the gap). That missed our marks, but beat predicting no change between like cases. Against 24 measured levels of transition metals placed likewise, HSE06 was 0.18 eV off on average (13% of the gap). That passed our check. Against 9 measured levels in insulators, which are less surely assigned, HSE06 gave a value for 7, and was 0.54 eV off on average (8% of the insulator's calculated gap), mostly too low. That missed our marks, but beat predicting no change between like cases. Against 36 measured valence offsets at insulators, HSE06 was 0.73 eV off on average (36% of their size), mostly too low. That missed our marks, but beat predicting no change between like cases. HSE06's isotropic hyperfine couplings were a median of 22% from 9 measured ones. That missed our marks, but beat predicting no change between like cases."], "members": [{"member": "1.3 Å into the 4H-SiC from interface 2, the C face, (000-1), of 4H-SiC under nitrided SiO₂ (at Si30, which was bonded to two C and two N)", "note": "In HSE06's charge +2 and +1 a neighbouring C has moved into the vacant site and left its own, which makes another defect. So a level between such a charge and another joins two different defects. In HSE06 these atoms have left their sites in the clean stack, by up to 2.1 Å: in charge +2 and +1, O270; in charge 0, −1 and −2, C4. The energies and levels of such a charge include that rearrangement.", "HSE06": 3.39, "HISS": 3.47, "r²SCAN": 3.85}, {"member": "3.8 Å into the 4H-SiC from interface 2, the C face, (000-1), of 4H-SiC under nitrided SiO₂ (at Si60, which was bonded to four C)", "note": "In HSE06's charge +2, +1 and 0 a neighbouring C has moved into the vacant site and left its own, which makes another defect. So a level between such a charge and another joins two different defects. In HSE06's charge +2 and +1 the defect's rebonding has left Si29 short of a bond, about 4 Å away and 0.8 Å into the 4H-SiC from interface 2, the C face, (000-1), of 4H-SiC under nitrided SiO₂. A carrier on such an atom counts as staying at the defect, but the place given and the model of the images don't follow it there. ", "HSE06": 5.21, "HISS": 5.42, "r²SCAN": 5.55}, {"member": "6.4 Å into the 4H-SiC from interface 2, the C face, (000-1), of 4H-SiC under nitrided SiO₂ (at Si90, which was bonded to four C)", "note": "In HSE06's charge +2, +1 and 0 a neighbouring C has moved into the vacant site and left its own, which makes another defect. So a level between such a charge and another joins two different defects.", "HSE06": 5.43, "HISS": 5.76, "r²SCAN": 5.74}], "agreement": {"margin": 0.05, "all methods": {"on_each_member's_sign": {"agree": 3, "disagree": 0}, "on_each_pair's_order": {"agree": 3, "disagree": 0}}, "HISS against HSE06": {"on_each_member's_sign": {"agree": 3, "disagree": 0}, "on_each_pair's_order": {"agree": 3, "disagree": 0}, "mean_difference": 0.207, "mean_absolute_difference_as_percent_of_the_mean_size": 4.4, "mean_absolute_difference_in_changes_between_members_as_percent_of_their_mean_size": 12.3}, "r²SCAN against HSE06": {"on_each_member's_sign": {"agree": 3, "disagree": 0}, "on_each_pair's_order": {"agree": 3, "disagree": 0}, "mean_difference": 0.37, "mean_absolute_difference_as_percent_of_the_mean_size": 7.9, "mean_absolute_difference_in_changes_between_members_as_percent_of_their_mean_size": 7.4}}}, {"quantity": "the formation energy of charge 0, in eV, with atoms exchanged with their elements", "methods_and_checks": ["Plane-wave PAW DFT, with waves that fade out about a cutoff of 510 eV and end at 561, the one k-point (¼, ¼, ¼) and 0.01 eV of Gaussian smearing. The meta-GGA r²SCAN and the screened hybrid HSE06 each relaxed all the atoms, at a fixed lattice. Each cell is a periodic stack of 200 to 350 atoms or so, and a charge's images are corrected for in a model of layered dielectrics. Each charge has the lowest form that a search found near that site with the charge kept at the defect. Where a level lies outside the stack's gap, one of its charges is only metastable, and may lie several eV over a form that gives its carrier to the bands. A layer's band edges are calculated apart, in the same functional on a k-mesh, and lined up by the potential at its inner atoms. They are the bulk material's, and lack a thin layer's confinement, though a monolayer's are those of the lone sheet. A crystal's have r²SCAN's shift from spin–orbit coupling, which nothing else has, and a glass's lie in the tails of its bands. Against 10 measured levels of dangling bonds at Si and SiC under SiO₂, HSE06 was 0.58 eV off on average (28% of the gap). That failed our check, as it did no better between like cases than predicting no change. On Si its +1/0 levels were on average 0.31 eV too low (28%), and its 0/−1 levels 0.13 eV too high (12%). On SiC those of a C adatom over a second-layer C, which may not be the measured centre, were 2.01 eV too high (62%). On the hollow site, which was tried afterwards, its +1/0 level was 0.43 eV too low (13%), and its 0/−1 level 0.92 eV too high (28%). Against 46 measured levels of main-group defects in bulk crystals, placed in the middle of such stacks' channels, HSE06 gave a value for 43, and was 0.13 eV off on average (7% of the gap). That missed our marks, but beat predicting no change between like cases. Against 24 measured levels of transition metals placed likewise, HSE06 was 0.18 eV off on average (13% of the gap). That passed our check. Against 9 measured levels in insulators, which are less surely assigned, HSE06 gave a value for 7, and was 0.54 eV off on average (8% of the insulator's calculated gap), mostly too low. That missed our marks, but beat predicting no change between like cases. Against 36 measured valence offsets at insulators, HSE06 was 0.73 eV off on average (36% of their size), mostly too low. That missed our marks, but beat predicting no change between like cases. HSE06's isotropic hyperfine couplings were a median of 22% from 9 measured ones. That missed our marks, but beat predicting no change between like cases."], "members": [{"member": "1.3 Å into the 4H-SiC from interface 2, the C face, (000-1), of 4H-SiC under nitrided SiO₂ (at Si30, which was bonded to two C and two N)", "note": "In HSE06's charge +2 and +1 a neighbouring C has moved into the vacant site and left its own, which makes another defect. So a level between such a charge and another joins two different defects. In HSE06 these atoms have left their sites in the clean stack, by up to 2.1 Å: in charge +2 and +1, O270; in charge 0, −1 and −2, C4. The energies and levels of such a charge include that rearrangement.", "HSE06": 4.7, "HISS": 5.06, "r²SCAN": 4.61}, {"member": "3.8 Å into the 4H-SiC from interface 2, the C face, (000-1), of 4H-SiC under nitrided SiO₂ (at Si60, which was bonded to four C)", "note": "In HSE06's charge +2, +1 and 0 a neighbouring C has moved into the vacant site and left its own, which makes another defect. So a level between such a charge and another joins two different defects. In HSE06's charge +2 and +1 the defect's rebonding has left Si29 short of a bond, about 4 Å away and 0.8 Å into the 4H-SiC from interface 2, the C face, (000-1), of 4H-SiC under nitrided SiO₂. A carrier on such an atom counts as staying at the defect, but the place given and the model of the images don't follow it there. ", "HSE06": 7.4, "HISS": 7.98, "r²SCAN": 7.31}, {"member": "6.4 Å into the 4H-SiC from interface 2, the C face, (000-1), of 4H-SiC under nitrided SiO₂ (at Si90, which was bonded to four C)", "note": "In HSE06's charge +2, +1 and 0 a neighbouring C has moved into the vacant site and left its own, which makes another defect. So a level between such a charge and another joins two different defects.", "HSE06": 7.47, "HISS": 8.06, "r²SCAN": 7.39}], "agreement": {"margin": 0.05, "all methods": {"on_each_member's_sign": {"agree": 3, "disagree": 0}, "on_each_pair's_order": {"agree": 3, "disagree": 0}}, "HISS against HSE06": {"on_each_member's_sign": {"agree": 3, "disagree": 0}, "on_each_pair's_order": {"agree": 3, "disagree": 0}, "mean_difference": 0.51, "mean_absolute_difference_as_percent_of_the_mean_size": 7.8, "mean_absolute_difference_in_changes_between_members_as_percent_of_their_mean_size": 8.3}, "r²SCAN against HSE06": {"on_each_member's_sign": {"agree": 3, "disagree": 0}, "on_each_pair's_order": {"agree": 3, "disagree": 0}, "mean_difference": -0.0867, "mean_absolute_difference_as_percent_of_the_mean_size": 1.3, "mean_absolute_difference_in_changes_between_members_as_percent_of_their_mean_size": 0.4}}}, {"quantity": "the formation energy of charge −1, in eV, with atoms exchanged with their elements and the Fermi level at the valence edge of 4H-SiC", "methods_and_checks": ["Plane-wave PAW DFT, with waves that fade out about a cutoff of 510 eV and end at 561, the one k-point (¼, ¼, ¼) and 0.01 eV of Gaussian smearing. The meta-GGA r²SCAN and the screened hybrid HSE06 each relaxed all the atoms, at a fixed lattice. Each cell is a periodic stack of 200 to 350 atoms or so, and a charge's images are corrected for in a model of layered dielectrics. Each charge has the lowest form that a search found near that site with the charge kept at the defect. Where a level lies outside the stack's gap, one of its charges is only metastable, and may lie several eV over a form that gives its carrier to the bands. A layer's band edges are calculated apart, in the same functional on a k-mesh, and lined up by the potential at its inner atoms. They are the bulk material's, and lack a thin layer's confinement, though a monolayer's are those of the lone sheet. A crystal's have r²SCAN's shift from spin–orbit coupling, which nothing else has, and a glass's lie in the tails of its bands. Against 10 measured levels of dangling bonds at Si and SiC under SiO₂, HSE06 was 0.58 eV off on average (28% of the gap). That failed our check, as it did no better between like cases than predicting no change. On Si its +1/0 levels were on average 0.31 eV too low (28%), and its 0/−1 levels 0.13 eV too high (12%). On SiC those of a C adatom over a second-layer C, which may not be the measured centre, were 2.01 eV too high (62%). On the hollow site, which was tried afterwards, its +1/0 level was 0.43 eV too low (13%), and its 0/−1 level 0.92 eV too high (28%). Against 46 measured levels of main-group defects in bulk crystals, placed in the middle of such stacks' channels, HSE06 gave a value for 43, and was 0.13 eV off on average (7% of the gap). That missed our marks, but beat predicting no change between like cases. Against 24 measured levels of transition metals placed likewise, HSE06 was 0.18 eV off on average (13% of the gap). That passed our check. Against 9 measured levels in insulators, which are less surely assigned, HSE06 gave a value for 7, and was 0.54 eV off on average (8% of the insulator's calculated gap), mostly too low. That missed our marks, but beat predicting no change between like cases. Against 36 measured valence offsets at insulators, HSE06 was 0.73 eV off on average (36% of their size), mostly too low. That missed our marks, but beat predicting no change between like cases. HSE06's isotropic hyperfine couplings were a median of 22% from 9 measured ones. That missed our marks, but beat predicting no change between like cases."], "members": [{"member": "1.3 Å into the 4H-SiC from interface 2, the C face, (000-1), of 4H-SiC under nitrided SiO₂ (at Si30, which was bonded to two C and two N)", "note": "In HSE06's charge +2 and +1 a neighbouring C has moved into the vacant site and left its own, which makes another defect. So a level between such a charge and another joins two different defects. In HSE06 these atoms have left their sites in the clean stack, by up to 2.1 Å: in charge +2 and +1, O270; in charge 0, −1 and −2, C4. The energies and levels of such a charge include that rearrangement.", "HSE06": 6.9, "HISS": 7.5, "r²SCAN": 6.36}, {"member": "3.8 Å into the 4H-SiC from interface 2, the C face, (000-1), of 4H-SiC under nitrided SiO₂ (at Si60, which was bonded to four C)", "note": "In HSE06's charge +2, +1 and 0 a neighbouring C has moved into the vacant site and left its own, which makes another defect. So a level between such a charge and another joins two different defects. In HSE06's charge +2 and +1 the defect's rebonding has left Si29 short of a bond, about 4 Å away and 0.8 Å into the 4H-SiC from interface 2, the C face, (000-1), of 4H-SiC under nitrided SiO₂. A carrier on such an atom counts as staying at the defect, but the place given and the model of the images don't follow it there. ", "HSE06": 9.38, "HISS": 9.87, "r²SCAN": 8.45}, {"member": "6.4 Å into the 4H-SiC from interface 2, the C face, (000-1), of 4H-SiC under nitrided SiO₂ (at Si90, which was bonded to four C)", "note": "In HSE06's charge +2, +1 and 0 a neighbouring C has moved into the vacant site and left its own, which makes another defect. So a level between such a charge and another joins two different defects.", "HSE06": 9.5, "HISS": 10.01, "r²SCAN": 8.56}], "agreement": {"margin": 0.05, "all methods": {"on_each_member's_sign": {"agree": 3, "disagree": 0}, "on_each_pair's_order": {"agree": 3, "disagree": 0}}, "HISS against HSE06": {"on_each_member's_sign": {"agree": 3, "disagree": 0}, "on_each_pair's_order": {"agree": 3, "disagree": 0}, "mean_difference": 0.533, "mean_absolute_difference_as_percent_of_the_mean_size": 6.2, "mean_absolute_difference_in_changes_between_members_as_percent_of_their_mean_size": 4.2}, "r²SCAN against HSE06": {"on_each_member's_sign": {"agree": 3, "disagree": 0}, "on_each_pair's_order": {"agree": 3, "disagree": 0}, "mean_difference": -0.803, "mean_absolute_difference_as_percent_of_the_mean_size": 9.3, "mean_absolute_difference_in_changes_between_members_as_percent_of_their_mean_size": 15.4}}}, {"quantity": "the formation energy of charge −2, in eV, with atoms exchanged with their elements and the Fermi level at the valence edge of 4H-SiC", "methods_and_checks": ["Plane-wave PAW DFT, with waves that fade out about a cutoff of 510 eV and end at 561, the one k-point (¼, ¼, ¼) and 0.01 eV of Gaussian smearing. The meta-GGA r²SCAN and the screened hybrid HSE06 each relaxed all the atoms, at a fixed lattice. Each cell is a periodic stack of 200 to 350 atoms or so, and a charge's images are corrected for in a model of layered dielectrics. Each charge has the lowest form that a search found near that site with the charge kept at the defect. Where a level lies outside the stack's gap, one of its charges is only metastable, and may lie several eV over a form that gives its carrier to the bands. A layer's band edges are calculated apart, in the same functional on a k-mesh, and lined up by the potential at its inner atoms. They are the bulk material's, and lack a thin layer's confinement, though a monolayer's are those of the lone sheet. A crystal's have r²SCAN's shift from spin–orbit coupling, which nothing else has, and a glass's lie in the tails of its bands. Against 10 measured levels of dangling bonds at Si and SiC under SiO₂, HSE06 was 0.58 eV off on average (28% of the gap). That failed our check, as it did no better between like cases than predicting no change. On Si its +1/0 levels were on average 0.31 eV too low (28%), and its 0/−1 levels 0.13 eV too high (12%). On SiC those of a C adatom over a second-layer C, which may not be the measured centre, were 2.01 eV too high (62%). On the hollow site, which was tried afterwards, its +1/0 level was 0.43 eV too low (13%), and its 0/−1 level 0.92 eV too high (28%). Against 46 measured levels of main-group defects in bulk crystals, placed in the middle of such stacks' channels, HSE06 gave a value for 43, and was 0.13 eV off on average (7% of the gap). That missed our marks, but beat predicting no change between like cases. Against 24 measured levels of transition metals placed likewise, HSE06 was 0.18 eV off on average (13% of the gap). That passed our check. Against 9 measured levels in insulators, which are less surely assigned, HSE06 gave a value for 7, and was 0.54 eV off on average (8% of the insulator's calculated gap), mostly too low. That missed our marks, but beat predicting no change between like cases. Against 36 measured valence offsets at insulators, HSE06 was 0.73 eV off on average (36% of their size), mostly too low. That missed our marks, but beat predicting no change between like cases. HSE06's isotropic hyperfine couplings were a median of 22% from 9 measured ones. That missed our marks, but beat predicting no change between like cases."], "members": [{"member": "1.3 Å into the 4H-SiC from interface 2, the C face, (000-1), of 4H-SiC under nitrided SiO₂ (at Si30, which was bonded to two C and two N)", "note": "In HSE06's charge +2 and +1 a neighbouring C has moved into the vacant site and left its own, which makes another defect. So a level between such a charge and another joins two different defects. In HSE06 these atoms have left their sites in the clean stack, by up to 2.1 Å: in charge +2 and +1, O270; in charge 0, −1 and −2, C4. The energies and levels of such a charge include that rearrangement.", "HSE06": 9.92, "HISS": 10.98, "r²SCAN": 8.96}, {"member": "3.8 Å into the 4H-SiC from interface 2, the C face, (000-1), of 4H-SiC under nitrided SiO₂ (at Si60, which was bonded to four C)", "note": "In HSE06's charge +2, +1 and 0 a neighbouring C has moved into the vacant site and left its own, which makes another defect. So a level between such a charge and another joins two different defects. In HSE06's charge +2 and +1 the defect's rebonding has left Si29 short of a bond, about 4 Å away and 0.8 Å into the 4H-SiC from interface 2, the C face, (000-1), of 4H-SiC under nitrided SiO₂. A carrier on such an atom counts as staying at the defect, but the place given and the model of the images don't follow it there. ", "HSE06": 11.81, "HISS": 12.7, "r²SCAN": 10.48}, {"member": "6.4 Å into the 4H-SiC from interface 2, the C face, (000-1), of 4H-SiC under nitrided SiO₂ (at Si90, which was bonded to four C)", "note": "In HSE06's charge +2, +1 and 0 a neighbouring C has moved into the vacant site and left its own, which makes another defect. So a level between such a charge and another joins two different defects.", "HSE06": 11.85, "HISS": 12.78, "r²SCAN": 10.52}], "agreement": {"margin": 0.05, "all methods": {"on_each_member's_sign": {"agree": 3, "disagree": 0}, "on_each_pair's_order": {"agree": 2, "disagree": 0, "too_close_to_tell": 1}}, "HISS against HSE06": {"on_each_member's_sign": {"agree": 3, "disagree": 0}, "on_each_pair's_order": {"agree": 2, "disagree": 0, "too_close_to_tell": 1}, "mean_difference": 0.96, "mean_absolute_difference_as_percent_of_the_mean_size": 8.6, "mean_absolute_difference_in_changes_between_members_as_percent_of_their_mean_size": 8.8}, "r²SCAN against HSE06": {"on_each_member's_sign": {"agree": 3, "disagree": 0}, "on_each_pair's_order": {"agree": 2, "disagree": 0, "too_close_to_tell": 1}, "mean_difference": -1.21, "mean_absolute_difference_as_percent_of_the_mean_size": 10.8, "mean_absolute_difference_in_changes_between_members_as_percent_of_their_mean_size": 19.2}}}, {"quantity": "the formation energy of charge −3, in eV, with atoms exchanged with their elements and the Fermi level at the valence edge of 4H-SiC", "methods_and_checks": ["Plane-wave PAW DFT, with waves that fade out about a cutoff of 510 eV and end at 561, the one k-point (¼, ¼, ¼) and 0.01 eV of Gaussian smearing. The meta-GGA r²SCAN and the screened hybrid HSE06 each relaxed all the atoms, at a fixed lattice. Each cell is a periodic stack of 200 to 350 atoms or so, and a charge's images are corrected for in a model of layered dielectrics. Each charge has the lowest form that a search found near that site with the charge kept at the defect. Where a level lies outside the stack's gap, one of its charges is only metastable, and may lie several eV over a form that gives its carrier to the bands. A layer's band edges are calculated apart, in the same functional on a k-mesh, and lined up by the potential at its inner atoms. They are the bulk material's, and lack a thin layer's confinement, though a monolayer's are those of the lone sheet. A crystal's have r²SCAN's shift from spin–orbit coupling, which nothing else has, and a glass's lie in the tails of its bands. Against 10 measured levels of dangling bonds at Si and SiC under SiO₂, HSE06 was 0.58 eV off on average (28% of the gap). That failed our check, as it did no better between like cases than predicting no change. On Si its +1/0 levels were on average 0.31 eV too low (28%), and its 0/−1 levels 0.13 eV too high (12%). On SiC those of a C adatom over a second-layer C, which may not be the measured centre, were 2.01 eV too high (62%). On the hollow site, which was tried afterwards, its +1/0 level was 0.43 eV too low (13%), and its 0/−1 level 0.92 eV too high (28%). Against 46 measured levels of main-group defects in bulk crystals, placed in the middle of such stacks' channels, HSE06 gave a value for 43, and was 0.13 eV off on average (7% of the gap). That missed our marks, but beat predicting no change between like cases. Against 24 measured levels of transition metals placed likewise, HSE06 was 0.18 eV off on average (13% of the gap). That passed our check. Against 9 measured levels in insulators, which are less surely assigned, HSE06 gave a value for 7, and was 0.54 eV off on average (8% of the insulator's calculated gap), mostly too low. That missed our marks, but beat predicting no change between like cases. Against 36 measured valence offsets at insulators, HSE06 was 0.73 eV off on average (36% of their size), mostly too low. That missed our marks, but beat predicting no change between like cases. HSE06's isotropic hyperfine couplings were a median of 22% from 9 measured ones. That missed our marks, but beat predicting no change between like cases."], "members": [{"member": "1.3 Å into the 4H-SiC from interface 2, the C face, (000-1), of 4H-SiC under nitrided SiO₂ (at Si30, which was bonded to two C and two N)", "note": "In HSE06's charge +2 and +1 a neighbouring C has moved into the vacant site and left its own, which makes another defect. So a level between such a charge and another joins two different defects. In HSE06 these atoms have left their sites in the clean stack, by up to 2.1 Å: in charge +2 and +1, O270; in charge 0, −1 and −2, C4. The energies and levels of such a charge include that rearrangement.", "HSE06": 13.47, "HISS": 14.67, "r²SCAN": 11.87}, {"member": "3.8 Å into the 4H-SiC from interface 2, the C face, (000-1), of 4H-SiC under nitrided SiO₂ (at Si60, which was bonded to four C)", "note": "In HSE06's charge +2, +1 and 0 a neighbouring C has moved into the vacant site and left its own, which makes another defect. So a level between such a charge and another joins two different defects. In HSE06's charge +2 and +1 the defect's rebonding has left Si29 short of a bond, about 4 Å away and 0.8 Å into the 4H-SiC from interface 2, the C face, (000-1), of 4H-SiC under nitrided SiO₂. A carrier on such an atom counts as staying at the defect, but the place given and the model of the images don't follow it there. ", "HSE06": 14.64, "HISS": 15.97, "r²SCAN": 12.93}, {"member": "6.4 Å into the 4H-SiC from interface 2, the C face, (000-1), of 4H-SiC under nitrided SiO₂ (at Si90, which was bonded to four C)", "note": "In HSE06's charge +2, +1 and 0 a neighbouring C has moved into the vacant site and left its own, which makes another defect. So a level between such a charge and another joins two different defects.", "HSE06": 14.56, "HISS": 15.9, "r²SCAN": 12.88}], "agreement": {"margin": 0.05, "all methods": {"on_each_member's_sign": {"agree": 3, "disagree": 0}, "on_each_pair's_order": {"agree": 2, "disagree": 0, "too_close_to_tell": 1}}, "HISS against HSE06": {"on_each_member's_sign": {"agree": 3, "disagree": 0}, "on_each_pair's_order": {"agree": 3, "disagree": 0}, "mean_difference": 1.29, "mean_absolute_difference_as_percent_of_the_mean_size": 9.1, "mean_absolute_difference_in_changes_between_members_as_percent_of_their_mean_size": 12.0}, "r²SCAN against HSE06": {"on_each_member's_sign": {"agree": 3, "disagree": 0}, "on_each_pair's_order": {"agree": 2, "disagree": 0, "too_close_to_tell": 1}, "mean_difference": -1.66, "mean_absolute_difference_as_percent_of_the_mean_size": 11.7, "mean_absolute_difference_in_changes_between_members_as_percent_of_their_mean_size": 9.4}}}, {"quantity": "the formation energy of charge −4, in eV, with atoms exchanged with their elements and the Fermi level at the valence edge of 4H-SiC", "methods_and_checks": ["Plane-wave PAW DFT, with waves that fade out about a cutoff of 510 eV and end at 561, the one k-point (¼, ¼, ¼) and 0.01 eV of Gaussian smearing. The meta-GGA r²SCAN and the screened hybrid HSE06 each relaxed all the atoms, at a fixed lattice. Each cell is a periodic stack of 200 to 350 atoms or so, and a charge's images are corrected for in a model of layered dielectrics. Each charge has the lowest form that a search found near that site with the charge kept at the defect. Where a level lies outside the stack's gap, one of its charges is only metastable, and may lie several eV over a form that gives its carrier to the bands. A layer's band edges are calculated apart, in the same functional on a k-mesh, and lined up by the potential at its inner atoms. They are the bulk material's, and lack a thin layer's confinement, though a monolayer's are those of the lone sheet. A crystal's have r²SCAN's shift from spin–orbit coupling, which nothing else has, and a glass's lie in the tails of its bands. Against 10 measured levels of dangling bonds at Si and SiC under SiO₂, HSE06 was 0.58 eV off on average (28% of the gap). That failed our check, as it did no better between like cases than predicting no change. On Si its +1/0 levels were on average 0.31 eV too low (28%), and its 0/−1 levels 0.13 eV too high (12%). On SiC those of a C adatom over a second-layer C, which may not be the measured centre, were 2.01 eV too high (62%). On the hollow site, which was tried afterwards, its +1/0 level was 0.43 eV too low (13%), and its 0/−1 level 0.92 eV too high (28%). Against 46 measured levels of main-group defects in bulk crystals, placed in the middle of such stacks' channels, HSE06 gave a value for 43, and was 0.13 eV off on average (7% of the gap). That missed our marks, but beat predicting no change between like cases. Against 24 measured levels of transition metals placed likewise, HSE06 was 0.18 eV off on average (13% of the gap). That passed our check. Against 9 measured levels in insulators, which are less surely assigned, HSE06 gave a value for 7, and was 0.54 eV off on average (8% of the insulator's calculated gap), mostly too low. That missed our marks, but beat predicting no change between like cases. Against 36 measured valence offsets at insulators, HSE06 was 0.73 eV off on average (36% of their size), mostly too low. That missed our marks, but beat predicting no change between like cases. HSE06's isotropic hyperfine couplings were a median of 22% from 9 measured ones. That missed our marks, but beat predicting no change between like cases."], "members": [{"member": "1.3 Å into the 4H-SiC from interface 2, the C face, (000-1), of 4H-SiC under nitrided SiO₂ (at Si30, which was bonded to two C and two N)", "note": "In HSE06's charge +2 and +1 a neighbouring C has moved into the vacant site and left its own, which makes another defect. So a level between such a charge and another joins two different defects. In HSE06 these atoms have left their sites in the clean stack, by up to 2.1 Å: in charge +2 and +1, O270; in charge 0, −1 and −2, C4. The energies and levels of such a charge include that rearrangement.", "HSE06": 17.66, "HISS": 19.39, "r²SCAN": 15.44}, {"member": "3.8 Å into the 4H-SiC from interface 2, the C face, (000-1), of 4H-SiC under nitrided SiO₂ (at Si60, which was bonded to four C)", "note": "In HSE06's charge +2, +1 and 0 a neighbouring C has moved into the vacant site and left its own, which makes another defect. So a level between such a charge and another joins two different defects. In HSE06's charge +2 and +1 the defect's rebonding has left Si29 short of a bond, about 4 Å away and 0.8 Å into the 4H-SiC from interface 2, the C face, (000-1), of 4H-SiC under nitrided SiO₂. A carrier on such an atom counts as staying at the defect, but the place given and the model of the images don't follow it there. ", "HSE06": 18.06, "HISS": 19.89, "r²SCAN": 15.96}, {"member": "6.4 Å into the 4H-SiC from interface 2, the C face, (000-1), of 4H-SiC under nitrided SiO₂ (at Si90, which was bonded to four C)", "note": "In HSE06's charge +2, +1 and 0 a neighbouring C has moved into the vacant site and left its own, which makes another defect. So a level between such a charge and another joins two different defects.", "HSE06": 17.72, "HISS": 19.52, "r²SCAN": 15.67}], "agreement": {"margin": 0.05, "all methods": {"on_each_member's_sign": {"agree": 3, "disagree": 0}, "on_each_pair's_order": {"agree": 3, "disagree": 0}}, "HISS against HSE06": {"on_each_member's_sign": {"agree": 3, "disagree": 0}, "on_each_pair's_order": {"agree": 3, "disagree": 0}, "mean_difference": 1.79, "mean_absolute_difference_as_percent_of_the_mean_size": 10.0, "mean_absolute_difference_in_changes_between_members_as_percent_of_their_mean_size": 25.0}, "r²SCAN against HSE06": {"on_each_member's_sign": {"agree": 3, "disagree": 0}, "on_each_pair's_order": {"agree": 3, "disagree": 0}, "mean_difference": -2.12, "mean_absolute_difference_as_percent_of_the_mean_size": 11.9, "mean_absolute_difference_in_changes_between_members_as_percent_of_their_mean_size": 42.5}}}, {"quantity": "the level +1/−1, in eV over the valence edge of 4H-SiC", "methods_and_checks": ["Plane-wave PAW DFT, with waves that fade out about a cutoff of 510 eV and end at 561, the one k-point (¼, ¼, ¼) and 0.01 eV of Gaussian smearing. The meta-GGA r²SCAN and the screened hybrid HSE06 each relaxed all the atoms, at a fixed lattice. Each cell is a periodic stack of 200 to 350 atoms or so, and a charge's images are corrected for in a model of layered dielectrics. Each charge has the lowest form that a search found near that site with the charge kept at the defect. Where a level lies outside the stack's gap, one of its charges is only metastable, and may lie several eV over a form that gives its carrier to the bands. A layer's band edges are calculated apart, in the same functional on a k-mesh, and lined up by the potential at its inner atoms. They are the bulk material's, and lack a thin layer's confinement, though a monolayer's are those of the lone sheet. A crystal's have r²SCAN's shift from spin–orbit coupling, which nothing else has, and a glass's lie in the tails of its bands. Against 10 measured levels of dangling bonds at Si and SiC under SiO₂, HSE06 was 0.58 eV off on average (28% of the gap). That failed our check, as it did no better between like cases than predicting no change. On Si its +1/0 levels were on average 0.31 eV too low (28%), and its 0/−1 levels 0.13 eV too high (12%). On SiC those of a C adatom over a second-layer C, which may not be the measured centre, were 2.01 eV too high (62%). On the hollow site, which was tried afterwards, its +1/0 level was 0.43 eV too low (13%), and its 0/−1 level 0.92 eV too high (28%). Against 46 measured levels of main-group defects in bulk crystals, placed in the middle of such stacks' channels, HSE06 gave a value for 43, and was 0.13 eV off on average (7% of the gap). That missed our marks, but beat predicting no change between like cases. Against 24 measured levels of transition metals placed likewise, HSE06 was 0.18 eV off on average (13% of the gap). That passed our check. Against 9 measured levels in insulators, which are less surely assigned, HSE06 gave a value for 7, and was 0.54 eV off on average (8% of the insulator's calculated gap), mostly too low. That missed our marks, but beat predicting no change between like cases. Against 36 measured valence offsets at insulators, HSE06 was 0.73 eV off on average (36% of their size), mostly too low. That missed our marks, but beat predicting no change between like cases. HSE06's isotropic hyperfine couplings were a median of 22% from 9 measured ones. That missed our marks, but beat predicting no change between like cases."], "members": [{"member": "3.8 Å into the 4H-SiC from interface 2, the C face, (000-1), of 4H-SiC under nitrided SiO₂ (at Si60, which was bonded to four C)", "note": "In HSE06's charge +2, +1 and 0 a neighbouring C has moved into the vacant site and left its own, which makes another defect. So a level between such a charge and another joins two different defects. In HSE06's charge +2 and +1 the defect's rebonding has left Si29 short of a bond, about 4 Å away and 0.8 Å into the 4H-SiC from interface 2, the C face, (000-1), of 4H-SiC under nitrided SiO₂. A carrier on such an atom counts as staying at the defect, but the place given and the model of the images don't follow it there. ", "HSE06": 2.09, "HISS": 2.22, "TASK": 1.42, "r²SCAN": 1.45}, {"member": "6.4 Å into the 4H-SiC from interface 2, the C face, (000-1), of 4H-SiC under nitrided SiO₂ (at Si90, which was bonded to four C)", "note": "In HSE06's charge +2, +1 and 0 a neighbouring C has moved into the vacant site and left its own, which makes another defect. So a level between such a charge and another joins two different defects.", "HSE06": 2.03, "HISS": 2.12, "TASK": 1.4, "r²SCAN": 1.41}], "agreement": {"margin": 0.05, "HISS against HSE06": {"on_each_member's_sign": {"agree": 2, "disagree": 0}, "on_each_pair's_order": {"agree": 1, "disagree": 0}, "mean_difference": 0.11, "mean_absolute_difference_as_percent_of_the_mean_size": 5.3, "mean_absolute_difference_in_changes_between_members_as_percent_of_their_mean_size": 66.7}, "TASK against HSE06": {"on_each_member's_sign": {"agree": 2, "disagree": 0}, "on_each_pair's_order": {"agree": 0, "disagree": 0, "too_close_to_tell": 1}, "mean_difference": -0.65, "mean_absolute_difference_as_percent_of_the_mean_size": 31.6, "mean_absolute_difference_in_changes_between_members_as_percent_of_their_mean_size": 66.7}, "r²SCAN against HSE06": {"on_each_member's_sign": {"agree": 2, "disagree": 0}, "on_each_pair's_order": {"agree": 0, "disagree": 0, "too_close_to_tell": 1}, "mean_difference": -0.63, "mean_absolute_difference_as_percent_of_the_mean_size": 30.6, "mean_absolute_difference_in_changes_between_members_as_percent_of_their_mean_size": 33.3}}}]}